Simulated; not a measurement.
{"material": "amorphous In₄₀Zn₄₀Ga₁₀Sn₁₀ oxide", "nominal_atomic_percent": {"Ga": 4.26, "In": 17.02, "O": 57.45, "Sn": 4.26, "Zn": 17.02}, "how_its_cells_were_made": "The learned potential PET-MAD-S 1.6 cooled 6 melts of about 101 atoms (starting temperature 2800 to 3200 K) at 61 to 71 K/ps, with its pressure corrected to DFT's, to 45% of their starting temperature, and then to 300 K in a few ps. VASP, in r²SCAN+rVV10 without spin, then relaxed each glass's atoms and volume at 0 K. Springs kept the hot anions from pairing. So fast a quench leaves more disorder than a real glass has, and the composition may really crystallise or unmix.", "cells": 6, "density": {"method": "The volume that VASP's r²SCAN+rVV10 gave after the learned potential's quench.", "known_error": "It was 4% from the measured density (root mean square) in 45 oxide glasses and dense films.", "g_per_cm3": 6.31}, "thermal_conductivity": {"method": "Calculated by the harmonic theory of Allen and Feldman, in r²SCAN+rVV10 without spin, by our plane-wave PAW DFT code. That relaxed each cell's atoms again at its volume, to 0.003 eV/Å, and found its force constants by perturbation theory, at 500 eV and Γ. They were interpolated to 4×4×4 wavevectors, with the long-ranged forces of the Born charges. A mode's diffusivity sums its couplings to the others by the heat flux, and we gave that sum's delta function a Gaussian's standard deviation of 0.94 to 1 meV, which is four spacings of the lower half of the modes. The modes have Bose–Einstein statistics, and the structure is frozen at every temperature. Anharmonicity, the long free paths of sound waves, any electrons' heat and a film's interfaces are left out.", "known_error": "It usually reads low, and it failed its check on films. For about 55 bulk oxide glasses at room temperature, it gave a median 0.8 of the measured value, and 0.65 to 1.1 for eight in ten. About a quarter of those were measured as diffusivities, which we multiplied by our own heat capacities. For 19 oxide and nitride films the median was 0.8 too, but that range was 0.5 to 1.6, and it predicted the changes between one laboratory's films no better than assuming none. In–Zn and In–Ga–Zn oxides read 0.45 to 0.75, and no oxide of Hf or Zr could be checked. Other temperatures are nearly unchecked, and the cold values can be much lower still, as Si₃N₄'s was at 100 K.", "numerical_tests": "In tests on three to fourteen oxide cells each, other k-points, a higher cutoff or HSE06 moved the value at 300 K by under 2%. Twice the atoms moved Al₂O₃'s by 2%, and SiO₂'s by −1 ± 8%. VASP's force constants, with our own sum, agreed within 3% in two cells.", "cautions": ["Some of these results are doubtful; see the notes after them."], "at_300_k_w_per_m_k": 0.793, "its_standard_error_over_the_cells": 0.004, "by_cell_at_300_k_w_per_m_k": {"1": 0.783, "2": 0.788, "3": 0.792, "4": 0.794, "5": 0.809, "6": 0.791}, "thermal_diffusivity_at_300_k_mm2_per_s": 0.304, "by_temperature_w_per_m_k": {"100 K": 0.456, "150 K": 0.594, "200 K": 0.687, "250 K": 0.75, "300 K": 0.793, "400 K": 0.844, "500 K": 0.872, "600 K": 0.888}, "notes_on_the_results": {"cautions": ["In cell 4, the Bragg reflections are near or over our limit for a glass, so there may be some crystalline order."]}}, "minimum_thermal_conductivity": {"method": "Cahill and Pohl's formula, for comparison, with the speeds of sound from Voigt's averages of VASP's r²SCAN+rVV10 elastic constants. For those a learned potential proposed how the ions follow a strain.", "known_error": "For about 75 oxides and nitrides, the value at 300 K was a median 1.0 times the measured one, and 0.7 to 1.6 for eight in ten. Such cells' Young's moduli average about a fifth under the measured ones, so the speeds are probably a tenth low.", "longitudinal_and_transverse_speeds_km_per_s": [5.14, 2.57], "at_300_k_w_per_m_k": 0.94, "at_high_temperature_w_per_m_k": 1.1}, "thermodynamics": {"method": "Our harmonic sums over the same r²SCAN+rVV10 modes of our DFT code, at constant volume.", "known_error": "They weren't checked against measurements. They leave out anharmonicity, expansion, the glass transition and the configurational entropy.", "heat_capacity_j_per_g_k": {"100 K": 0.189, "150 K": 0.272, "200 K": 0.335, "250 K": 0.381, "300 K": 0.413, "400 K": 0.453, "500 K": 0.475, "600 K": 0.488}, "vibrational_entropy_at_300_k_j_per_k_and_mole_of_atoms": 22.3, "zero_point_energy_mev_per_atom": 60.9}, "vibrations": {"method": "Our sums over the same harmonic r²SCAN+rVV10 modes and Allen–Feldman diffusivities of our DFT code, with the cells pooled. A participation ratio is 1 where all atoms share a mode's energy equally.", "known_error": "They weren't checked against measurements. In four cells of various glasses, VASP's wavenumbers agreed within about 5 cm⁻¹ (root mean square). So small a cell describes the lowest band poorly, and overstates a localised mode's participation ratio.", "columns": ["per cent of the modes", "their mean diffusivity in mm²/s", "per cent of the conductivity at 300 K", "their mean participation ratio at Γ", "per cent of the infrared intensity at Γ, by the Born charges of every cell"], "by_wavenumber_per_cm": {"0 to 50": [1.8, 0.864, 6.5, 0.17, 0.3], "50 to 100": [9.9, 0.445, 18.1, 0.29, 1.5], "100 to 150": [12.8, 0.389, 20.1, 0.32, 2.2], "150 to 200": [9.9, 0.36, 14.0, 0.37, 4.2], "200 to 250": [8.7, 0.274, 9.0, 0.38, 5.4], "250 to 300": [7.6, 0.203, 5.5, 0.34, 9.2], "300 to 350": [6.4, 0.197, 4.3, 0.27, 11.9], "350 to 400": [6.2, 0.229, 4.5, 0.25, 15.4], "400 to 450": [6.7, 0.254, 5.1, 0.26, 15.1], "450 to 500": [6.4, 0.25, 4.4, 0.26, 11.3], "500 to 550": [6.5, 0.211, 3.5, 0.24, 8.3], "550 to 600": [5.7, 0.188, 2.5, 0.21, 5.5], "600 to 650": [5.1, 0.163, 1.7, 0.17, 4.8], "650 to 700": [3.6, 0.099, 0.7, 0.1, 2.7], "700 to 750": [2.1, 0.045, 0.2, 0.05, 1.6], "750 to 800": [0.4, 0.016, 0.0, 0.02, 0.5], "800 to 850": [0.1, 0.002, 0.0, 0.02, 0.1]}}, "dielectric_response": {"method": "Perturbation theory in r²SCAN+rVV10 by our DFT code, on a shifted 2×2×2 mesh, with the ions' part from the harmonic modes at Γ. One soft mode can dominate that part in a cell, so these are medians over every cell.", "known_error": "These weren't themselves checked against measurements. In 356 oxide cells both constants were a median 2% above those of a method in VASP, whose static constant erred by about 25% against measured oxides. That one was 1.6 to 1.8 times too high for five of nine films with much La or Zr, and only 0.4 to 0.6 of the four highest measured constants, those of Nb₂O₅, SrTa₂O₆, LaLuO₃ and a bismuth borate.", "electronic_dielectric_constant": 4.33, "static_dielectric_constant": 15.5, "mean_born_charges_e": {"Ga": 2.89, "In": 3.25, "O": -2.1, "Sn": 3.96, "Zn": 2.16}}, "run_times": ["r²SCAN+rVV10 relaxation, perturbation theory with a field and Allen–Feldman sums in our DFT code, 6 runs (99 to 103 atoms): 639 to 1,162 s each on 16 vCPUs (AMD EPYC)."]}